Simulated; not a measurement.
{"formula": "NaAg2GeF8", "space_group": "P2/m", "property": "magnetic ordering temperature, exchange couplings and magnons", "method": {"name": "r²SCAN+rVV10 fit to collinear orders' energies, with a classical Monte Carlo", "program": "The DFT code and UppASD 6.0.2", "known_error": "Our tests had too few crystals with such spins to give its error."}, "notes": ["These values belong to the calculated collinear order, which may well not be the real one, and another order would have others.", "The couplings are from the energies of collinear orders, with the relaxed crystal held. 22 runs were made, in cells of up to 24 atoms. The k-meshes have 54 to 108 points.", "The Curie–Weiss temperature is much rougher than an ordering temperature, and can have the wrong sign where couplings compete.", "A coupling's neighbours are the number of such pairs that an atom of its first site has, on average.", "With the same couplings, quantum spins S would have mean-field and Curie–Weiss temperatures (S + 1)/S times as large as these classical ones.", "The remaining notes are on the crystal's structure and ground state.", "Without a U, the gap in r²SCAN+rVV10 of a compound with moments on an open d shell can be several times too narrow.", "r²SCAN+rVV10 can choose the wrong magnetic order, or give one to a crystal that really has none."], "caution": "The crystal's structure or ground state is in some doubt; see the notes after the results.", "values": {"neel_temperature_K": null, "mean_field_temperature_K": null, "curie_weiss_temperature_K": 322, "model_keeps_the_order": true, "magnon_bandwidth_meV": null, "mean_spins_with_what_they_induce_μB": {"Ag": 0.5}, "chief_couplings": [{"pair": "Ag–Ag", "distance_Å": 3.34, "neighbours": 1, "spins": "opposed", "J_meV": 1.7}, {"pair": "Ag–Ag", "distance_Å": 3.46, "neighbours": 1, "spins": "parallel", "J_meV": 83.9}, {"pair": "Ag–Ag", "distance_Å": 5.89, "neighbours": 2, "spins": "parallel", "J_meV": 0.02}, {"pair": "Ag–Ag", "distance_Å": 6.8, "neighbours": 2, "spins": "opposed", "J_meV": -1.3}]}, "structure": {"cell": {"a": 4.849, "b": 6.799, "c": 5.084, "beta": 95.42}, "sites": [["Na", "1a", 0, 0, 0], ["Ag", "2l", 0.5, 0.2546, 0.5], ["Ge", "1b", 0, 0.5, 0], ["F", "2m", 0.3741, 0, 0.2651], ["F", "2n", 0.3278, 0.5, 0.214], ["F", "4o", 0.1251, 0.3097, 0.7986]], "relaxed_in": "r²SCAN+rVV10", "starting_structure": "a calculated one from the Alexandria database"}, "ground_state": {"method": "r²SCAN+rVV10", "program": "dft", "energy_above_hull_meV_per_atom": 57, "magnetic_order": "antiferromagnetic", "kind_of_order_is_decided_in_this_method": false}, "notes_on_the_results": {"notes": ["They are fitted to E = −Σ J e·e over pairs of unit vectors, so a positive J favours parallel spins. There are 11 couplings, out to 7.5 Å, which take in those of longer bonds. Of the couplings, 7 are too small to tell from none, and taken as none. The fit has no separate term for one bond within that reach, at 7.35 Å, so its coupling is either missing or taken in by others. The fit misses the energies by 0.04 meV per spin, where those energies span 87 meV per spin. Divalent silver is like divalent copper, for which KCuF₃ came out over four times too warm, and it has hardly been tested here.", "All of one atom's couplings add up to: Ag +84.8 meV. In such a sum each counts as positive where it favours this order. In the model, parallel spins lie 0.84 meV per spin above this order, with the structure held.", "In the model this order is stable against every small turn, so no spiral, canting or other order lies lower.", "In a classical Monte Carlo (UppASD) it is disordered even at a twenty-fifth of the 328 K of mean field, so no ordering temperature or magnons are given. Its couplings of over a twentieth of the strongest join the spins only into small groups.", "The remaining notes are on the crystal's structure and ground state.", "The crystal's relaxation moved far from the starting structure.", "The magnetic order is undecided, since the lowest states are too close to rank with confidence.", "The gap depends on the order: in r²SCAN+rVV10 and on the same k-points, another state, with a net moment of 1.0 μB per formula unit, has a gap that is 0.20 eV narrower."]}, "run_times": {"this_property": ["r²SCAN+rVV10 single point, 26 runs (spin-polarised): from 5 s (24 atoms, 54 k-points) to 26 s (12 atoms, 108 k-points) on 16 vCPUs, summing to 5.7 min.", "UppASD, classical Heisenberg Monte Carlo temperature scan with the model's ground state and spin waves (4 spins and 12 couplings per cell, supercells of some thousands of spins): 9 s on 16 vCPUs (AMD EPYC).", "Together these used 94 vCPU-minutes."]}}